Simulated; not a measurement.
{"title": "The residual resistivity of amorphous Ti54Si36C10", "composition, at.%": {"Ti": 54.3, "Si": 35.7, "C": 10.0}, "series": ["The residual resistivity of amorphous Ti–Si–C with Ti:Si about 3:2", "The residual resistivity of amorphous Ti–Si–C with about 10 at.% C"], "method": "The Kubo–Greenwood formula, summed by our own script on the levels and velocities of plane-wave PAW DFT in VASP 6.6.1, in r²SCAN, PBEsol and LDA, all on structures that PBEsol relaxed at 520 eV on 2×2×2 k-points. Each method has one self-consistent run on each cell, on 8 other inequivalent k-points, at 400 eV, with a Gaussian smearing of 0.1 eV and the PBE PAW datasets C, Si and Ti_pv. The runs have no spin, and no moments were tried. A periodic cell conducts perfectly by itself, so each one's conductivity, as a mean over directions, was summed with an added scattering rate η of 0.1 to 0.5 eV (a Lorentzian's half width), and fitted to 1/(ρ + aη) + cη. The result is the cells' mean ρ, and the extrapolation is our own. The atoms are at rest, so it leaves out phonons, as well as grain boundaries, surfaces, spin–orbit coupling and localisation beyond the cell.", "structures found by": "Three glasses of 140 atoms in a cube were quenched on the learned potential PET-MAD-XS, which has no spin, with every mass set to 40 u. Each random packing was held at 4200 K for 4 ps, cooled to 1260 K at a fixed volume, in 20 ps, and then further at zero pressure. The learned potential PET-MAD relaxed its atoms, and PBEsol then relaxed those and its volume. That is a far faster quench than any real one, and a deposited film may be less dense, differently ordered, partly crystalline or of several phases.", "our tests": "We haven't tested the size of the glass's cell, or the speed of its quench.", "lab check": "This method missed its lab check on glasses. r²SCAN (or PBEsol, for one with moments) was off by a factor of 1.5 on average, where our limit for passing is 1.35, against the measured resistivities of 14 amorphous alloys of transition metals with Si, Al or N. It was too low for 12 of them, and sevenfold too low for the richest in Si. It also put two of Ti with Si in the wrong order, among three pairs that differ only in composition. All were of two elements, only one had N, and none had Cu, Ru, Rh, Ir, B, C, O or two transition metals.", "results": {"r²SCAN": {"the residual resistivity, in µΩ·cm": 209, "the same from each cell alone, µΩ·cm": [210, 207, 211], "the same from η of 0.2 to 0.6 eV, µΩ·cm": 207, "states at the Fermi level, per eV and atom": 0.61}, "PBEsol": {"the residual resistivity, in µΩ·cm": 203, "the same from each cell alone, µΩ·cm": [201, 202, 205], "the same from η of 0.2 to 0.6 eV, µΩ·cm": 201, "states at the Fermi level, per eV and atom": 0.68}, "LDA": {"the residual resistivity, in µΩ·cm": 202, "the same from each cell alone, µΩ·cm": [200, 201, 204], "the same from η of 0.2 to 0.6 eV, µΩ·cm": 200, "states at the Fermi level, per eV and atom": 0.7}}, "the methods' range, as % of their mean": 3, "each element's rough share of the states at the Fermi level within the atoms' spheres, in r²SCAN, %": {"Ti": 94, "Si": 5, "C": 1}, "the relaxed cells, in PBEsol": {"density, g/cm³": 4.34, "shortest and typical distance from an atom of the first element to the nearest of the second, Å": {"C–C": [1.45, 3.18], "C–Si": [1.83, 2.86], "C–Ti": [1.99, 2.05], "Si–Si": [2.29, 2.48], "Si–Ti": [2.33, 2.51], "Ti–Ti": [2.45, 2.76]}}, "the first cell": {"vectors, Å": [[12.558, 0.0, 0.0], [0.0, 12.558, 0.0], [0.0, 0.0, 12.558]], "atoms, Å": [["C", 9.24, 5.47, 3.0], ["C", 11.39, 7.72, 3.91], ["C", 6.83, 2.1, 3.32], ["C", 10.16, 1.71, 1.52], ["C", 7.29, 3.91, 10.37], ["C", 11.88, 5.35, 2.68], ["C", 5.63, 1.09, 10.03], ["C", 4.36, 8.52, 4.4], ["C", 3.4, 6.54, 6.59], ["C", 9.47, 11.47, 3.16], ["C", 0.87, 1.7, 4.07], ["C", 9.23, 11.45, 9.13], ["C", 11.59, 0.0, 11.9], ["C", 12.28, 1.91, 10.32], ["Si", 8.69, 2.13, 0.5], ["Si", 8.99, 2.1, 10.5], ["Si", 8.86, 4.72, 6.01], ["Si", 10.45, 3.09, 4.46], ["Si", 6.85, 1.95, 7.27], ["Si", 4.99, 5.07, 1.67], ["Si", 4.11, 4.29, 10.53], ["Si", 5.08, 9.44, 10.66], ["Si", 0.07, 8.79, 10.07], ["Si", 10.81, 6.65, 12.3], ["Si", 1.13, 3.58, 6.51], ["Si", 2.46, 0.64, 8.85], ["Si", 2.47, 5.77, 9.91], ["Si", 3.59, 8.14, 7.56], ["Si", 2.55, 4.73, 2.83], ["Si", 0.45, 5.65, 5.68], ["Si", 6.91, 12.13, 6.89], ["Si", 2.37, 6.9, 12.16], ["Si", 11.58, 4.42, 12.03], ["Si", 9.74, 9.59, 6.35], ["Si", 5.74, 7.35, 1.05], ["Si", 6.95, 6.05, 7.3], ["Si", 5.89, 11.32, 3.71], ["Si", 3.63, 11.97, 5.43], ["Si", 1.03, 8.98, 7.6], ["Si", 1.47, 10.43, 1.66], ["Si", 0.55, 4.44, 8.76], ["Si", 1.6, 10.51, 11.67], ["Si", 0.44, 3.12, 1.06], ["Si", 2.19, 1.77, 0.08], ["Si", 8.16, 8.14, 2.0], ["Si", 5.28, 10.71, 1.48], ["Si", 5.62, 10.81, 8.65], ["Si", 7.39, 8.48, 10.26], ["Si", 2.0, 8.1, 1.96], ["Si", 3.87, 0.44, 3.28], ["Si", 1.81, 10.24, 5.32], ["Si", 10.39, 12.39, 4.55], ["Si", 5.65, 5.32, 3.95], ["Si", 7.46, 8.66, 5.84], ["Si", 7.79, 12.39, 12.28], ["Si", 10.35, 1.91, 7.74], ["Si", 10.01, 5.67, 9.27], ["Si", 9.95, 9.29, 0.46], ["Si", 4.56, 2.73, 6.56], ["Si", 4.51, 2.02, 0.73], ["Si", 1.37, 12.38, 6.64], ["Si", 8.06, 5.4, 1.55], ["Si", 11.62, 7.25, 8.36], ["Si", 11.82, 12.37, 7.74], ["Ti", 0.95, 0.41, 10.95], ["Ti", 0.42, 0.03, 0.92], ["Ti", 1.3, 12.18, 3.72], ["Ti", 5.96, 0.99, 4.95], ["Ti", 5.18, 9.97, 5.92], ["Ti", 3.83, 1.73, 10.74], ["Ti", 6.71, 3.23, 1.53], ["Ti", 6.65, 2.12, 11.53], ["Ti", 1.58, 6.43, 7.68], ["Ti", 7.43, 5.97, 9.77], ["Ti", 0.26, 3.79, 3.87], ["Ti", 6.18, 8.86, 3.37], ["Ti", 3.49, 11.35, 10.2], ["Ti", 10.67, 5.75, 4.48], ["Ti", 5.01, 6.97, 11.11], ["Ti", 2.63, 8.39, 9.96], ["Ti", 3.97, 6.98, 2.97], ["Ti", 12.1, 1.39, 5.65], ["Ti", 8.09, 11.17, 4.87], ["Ti", 3.11, 10.65, 7.63], ["Ti", 6.24, 4.86, 11.97], ["Ti", 9.01, 4.42, 11.57], ["Ti", 8.44, 3.77, 8.39], ["Ti", 1.15, 3.36, 10.96], ["Ti", 9.5, 12.11, 7.12], ["Ti", 11.86, 7.94, 5.93], ["Ti", 11.2, 1.99, 12.2], ["Ti", 10.7, 0.28, 9.93], ["Ti", 3.02, 4.27, 0.33], ["Ti", 4.48, 5.78, 8.23], ["Ti", 11.38, 10.82, 2.34], ["Ti", 0.54, 5.72, 1.02], ["Ti", 8.83, 10.54, 10.93], ["Ti", 2.93, 3.35, 8.37], ["Ti", 10.06, 12.28, 0.73], ["Ti", 7.54, 0.29, 9.36], ["Ti", 3.46, 10.06, 3.36], ["Ti", 2.5, 7.89, 5.25], ["Ti", 0.93, 11.04, 9.05], ["Ti", 2.54, 1.77, 5.37], ["Ti", 5.94, 8.24, 8.27], ["Ti", 11.96, 10.8, 5.86], ["Ti", 9.27, 7.16, 7.21], ["Ti", 0.2, 8.43, 0.15], ["Ti", 10.45, 3.97, 1.95], ["Ti", 6.2, 0.59, 1.89], ["Ti", 11.03, 3.4, 9.76], ["Ti", 8.75, 1.18, 3.01], ["Ti", 11.79, 1.46, 2.76], ["Ti", 10.08, 8.07, 10.37], ["Ti", 4.79, 2.95, 3.48], ["Ti", 9.74, 9.04, 3.92], ["Ti", 5.21, 7.1, 5.65], ["Ti", 4.8, 0.6, 8.04], ["Ti", 5.8, 3.11, 9.13], ["Ti", 8.19, 7.09, 12.22], ["Ti", 6.87, 9.37, 0.05], ["Ti", 5.51, 11.96, 11.56], ["Ti", 0.39, 1.94, 8.38], ["Ti", 0.05, 6.22, 10.54], ["Ti", 7.98, 10.84, 1.96], ["Ti", 11.59, 10.62, 11.44], ["Ti", 8.0, 10.03, 8.17], ["Ti", 10.5, 6.97, 2.17], ["Ti", 6.44, 4.1, 5.92], ["Ti", 0.69, 6.61, 3.51], ["Ti", 8.03, 3.87, 3.73], ["Ti", 10.86, 10.04, 8.57], ["Ti", 8.75, 1.83, 5.75], ["Ti", 3.63, 9.2, 0.25], ["Ti", 11.16, 4.27, 6.98], ["Ti", 0.23, 9.22, 3.56], ["Ti", 3.13, 4.9, 5.36], ["Ti", 2.19, 2.15, 2.57], ["Ti", 3.21, 12.14, 0.81], ["Ti", 7.94, 6.58, 4.33]]}, "notes_on_the_results": {"doubts": ["Up to 2 of a cell's light atoms ended within 1.6 Å of another, and so are bonded to each other."]}, "run_times": ["melting and quenching, on the learned potential PET-MAD-XS, 3 runs (140 atoms): 762 to 805 s each on 4 vCPUs (Intel Xeon).", "relaxations with the learned potential PET-MAD, and not DFT, 3 runs (140 atoms): 25 to 33 s each on 4 vCPUs (Intel Xeon).", "PBEsol relaxation, in VASP, 6 runs (140 atoms): 365 to 4,391 s each on 32 vCPUs (AMD EPYC, Intel Xeon).", "r²SCAN single point with optical matrix elements, in VASP, 3 runs (140 atoms): 1,440 to 1,616 s each on 32 vCPUs (AMD EPYC, Intel Xeon).", "PBEsol single point with optical matrix elements, in VASP, 3 runs (140 atoms): 1,011 to 1,264 s each on 32 vCPUs (AMD EPYC, Intel Xeon).", "LDA single point with optical matrix elements, in VASP, 3 runs (140 atoms): 1,157 to 1,348 s each on 32 vCPUs (AMD EPYC, Intel Xeon)."]}